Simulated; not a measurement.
{"formula": "Na2V3O5(PO4)2", "space_group": "Pccn", "property": "Bader charges", "method": {"name": "r²SCAN+U (U = 1 eV on V), with Bader's analysis of the density", "program": "our DFT code", "known_error": "In our tests on over 100 crystals, our DFT code's and VASP's mean charges of an element differed by 0.01 e in the median, and by about 0.3 e at most, in perchlorates, where our DFT code's match a calculation with all the electrons."}, "notes": ["Sites are numbered by element in the order of the structure's list, and are given only where an element's atoms differ by 0.05 e or more.", "A Bader charge is not an oxidation state: in a salt it's usually smaller, and in an alloy it also counts how the atoms share the space.", "Our own script averages the atoms' charges, and gives any maximum of the density on a bond between two like atoms of a non-metal or metalloid to those atoms.", "The remaining notes are on the crystal's structure and ground state.", "r²SCAN+U can choose the wrong magnetic order, or give one to a crystal that really has none.", "A U can give moments to a compound with one d electron that really has none, as it does the metal SrVO₃, and VO₂, whose ions really pair."], "caution": "The crystal's structure or ground state is in some doubt; see the notes after the results.", "structure": {"cell": {"a": 10.24, "b": 12.001, "c": 8.292}, "sites": [["Na", "8e", 0.2194, 0.5371, 0.1042], ["V", "4c", 0.25, 0.25, 0.0616], ["V", "8e", 0.0207, 0.6344, 0.7572], ["P", "8e", 0.0117, 0.6196, 0.3702], ["O", "4c", 0.25, 0.25, 0.3681], ["O", "8e", 0.059, 0.7079, 0.2491], ["O", "8e", 0.0603, 0.5074, 0.3032], ["O", "8e", 0.0781, 0.6391, 0.5352], ["O", "8e", 0.102, 0.1565, 0.6075], ["O", "8e", 0.1372, 0.1193, 0.1112], ["O", "8e", 0.1461, 0.5878, 0.8511]], "relaxed_in": "r²SCAN+U (U = 1 eV on V)", "starting_structure": "a calculated one from the Materials Project"}, "values": {"mean_charges_e": {"Na": 0.91, "V": 2.29, "P": 3.89, "O": -1.27}, "charges_of_unlike_sites_e": {"V1": 2.2, "V2": 2.33, "O1": -0.89, "O2": -1.45, "O3": -1.48, "O4": -1.46, "O5": -1.03, "O6": -1.5, "O7": -0.86}, "mean_basin_volumes_Å3": {"Na": 8.8, "V": 7.1, "P": 2.7, "O": 16.0}}, "ground_state": {"method": "r²SCAN+U", "program": "our DFT code", "energy_above_hull_meV_per_atom": 0, "magnetic_order": "ferromagnetic", "kind_of_order_is_decided_in_this_method": false}, "notes_on_the_results": {"notes": ["The remaining notes are on the crystal's structure and ground state.", "The magnetic order is undecided, since the lowest states are too close to rank with confidence.", "The gap depends on the order: in r²SCAN+U and on the same k-points, another state, with opposed spins and no net moment, has a gap that is 0.08 eV wider."]}, "run_times": {"this_property": ["Our DFT code, r²SCAN+U single point with Bader charges (80 atoms, 48 k-points, spin-polarised): 2.3 min on 16 vCPUs (AMD EPYC)."]}}